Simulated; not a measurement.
{"material": "Mg on ZnO(10-10)", "family": "contacts to zinc oxide and gallium oxide", "design": {"semiconductor": "ZnO", "face": "(10-10)", "contact": "Mg"}, "name": "Mg on ZnO(10-10)", "semiconductor": "ZnO", "semiconductor_face": "(10-10)", "contact": "Mg", "contact_structure": "hcp", "contact_space_group": "P6_3/mmc", "spin": "none, so any magnetic order is left out", "terminating_element": null, "segregated_element": null, "method": "Periodic cells of alternating semiconductor and contact, each with two interfaces and its own orientation of the contact, which takes the strain. The learned potential PET-MAD chose each cell's endings and arrangement. Our DFT code then relaxed all but the semiconductor's middle in r²SCAN (PAW, 480 eV). A barrier joins r²SCAN's Fermi level to the bulk's HSE06 band edges through the electrostatic potential in that middle, with spin–orbit coupling in the valence edge. It and the interface energy are means of the cell's two interfaces. The interface energy is against the bulk semiconductor and the strained contact, whose strain energy is the learned potential's, at the chemical potentials given, which are in the middle of any range that is left free, and against the pure element for any added atoms. That with no reservoir has each cell at the potentials that favour it least, of those that the two crystals allow. A relaxation has settled once its forces are under 0.12 eV/Å and the next step promises under 0.03 eV, or once they are under 0.35 eV/Å and two steps have gained under 0.03 eV.", "check_against_measurements": {"summary": "This method failed its comparison with measurements on such contacts. Against published electron barriers of 28 contacts on ZnO and β-Ga₂O₃, it was 0.57 eV off (root mean square), and 0.28 eV too low on average. The difference between two contacts was 0.75 eV off, which is worse than the 0.25 eV of predicting none, as it makes barriers vary with the metal far more than measured ones do. Compounds and interface energies are unchecked. That comparison came before the search was made to favour stoichiometric faces, and a rerun of most of its cases was still worse than predicting none. The calculated gaps of ZnO and β-Ga₂O₃ are only 2.50 and 4.19 eV, against a measured 3.35 (as quoted in Allen's thesis, University of Canterbury, 2008) and 4.88 (as quoted by Mock et al., Physical Review B 96, 245205, 2017), so hole barriers are probably too low. So these values are this method's, and aren't known to be a real contact's.", "properties": {}}, "notes": ["every interface is clean and at 0 K; the search lets the outer 3 to 4 Å of each crystal mix, which for a reactive metal can take up most or all of the contact, as that may be only 11 Å thick", "the search is short and can miss the lowest arrangement, and the barriers have no image lowering or band bending", "the k-mesh is shifted to leave out the zone's centre, so states at a band's very edge aren't sampled; a negative barrier means that the Fermi level lies in the band, and its size is rough", "VASP supplied the band edges' small steps from the k-mesh to the true extrema, and the spin–orbit shift", "in choosing the cells, any more or less O than a stoichiometric face has was priced at whichever end of the semiconductor's range of chemical potentials favours it least"], "caution": "Some of these results are doubtful; see the notes after them.", "electron_barrier_eV": 0.11, "hole_barrier_eV": 2.39, "hse06_band_gap_eV": 2.5, "interface_energy_J_per_m2": -6.41, "interface_energy_with_no_reservoir_J_per_m2": -3.7, "values_are": "means over the cells", "cells_without_a_result": 0, "barrier_standard_error_eV": 0.27, "barrier_standard_error_is": "from the 0.27 eV by which such a contact's cells usually scatter", "chemical_potentials_against_the_elements_eV": {"Zn": -1.64, "O": -1.64, "Mg": 0.0}, "cells": [{"contact_face": "(0001)", "contact_strains_percent": [1.8, -5.2], "area_angstrom2": 33.8, "formula": "Mg24O37Zn30", "electron_barrier_eV": 0.11, "hole_barrier_eV": 2.39, "interface_energy_J_per_m2": -6.41, "k_mesh": [6, 6, 1], "largest_force_eV_per_angstrom": 0.046, "relaxation_settled": true, "thickest_mixed_layer_angstrom": 2.7, "contact_atoms": 24, "contact_atoms_over_3.6_angstrom_from_the_semiconductors": 9, "structure_from_the_learned_potential": {"lattice_angstrom": [[3.239, 5.226, 0.0], [-3.239, 5.226, 0.0], [-1.535, -2.264, 38.003]], "species": ["Mg", "Mg", "Mg", "Mg", "O", "O", "Mg", "O", "Mg", "Mg", "O", "Mg", "O", "O", "O", "Zn", "Zn", "Zn", "Zn", "Zn", "Zn", "O", "O", "O", "O", "Zn", "Zn", "Zn", "O", "Zn", "O", "Zn", "O", "Zn", "O", "Zn", "O", "Zn", "O", "Zn", "O", "Zn", "O", "Zn", "O", "Zn", "O", "Zn", "O", "Zn", "O", "Zn", "O", "Zn", "O", "Zn", "O", "Zn", "O", "Zn", "Zn", "O", "O", "O", "Zn", "O", "Zn", "Zn", "Zn", "O", "O", "Mg", "Mg", "O", "Mg", "O", "Mg", "O", "O", "Mg", "Mg", "Mg", "Mg", "Mg", "Mg", "Mg", "Mg", "Mg", "Mg", "Mg", "Mg"], "cartesian_positions_angstrom": [[1.764, 5.159, -15.904], [-1.51, 5.184, -15.897], [0.228, 2.361, -14.671], [-0.003, 7.752, -14.659], [-1.364, 6.342, -14.348], [-0.148, 3.149, -12.898], [-0.367, 5.169, -12.827], [-0.088, 8.388, -12.799], [2.978, 5.09, -12.67], [1.486, 2.505, -11.91], [1.307, 5.771, -11.906], [1.508, 7.759, -11.855], [-1.913, 5.744, -11.727], [1.552, 3.229, -10.078], [-1.661, 3.207, -10.023], [1.016, 5.17, -9.962], [-2.153, 5.176, -9.85], [-0.046, 7.564, -9.173], [-0.025, 2.323, -9.154], [-0.006, 5.266, -7.577], [-0.008, 10.499, -7.576], [-0.029, 8.492, -7.436], [-0.018, 3.272, -7.427], [1.629, 5.858, -6.57], [-1.603, 5.854, -6.559], [1.597, 7.854, -6.505], [-1.639, 7.846, -6.494], [1.619, 5.243, -4.679], [1.618, 3.263, -4.655], [-1.618, 5.238, -4.674], [-1.622, 3.257, -4.66], [0.0, 2.62, -3.74], [0.0, 0.64, -3.74], [0.0, 7.846, -3.74], [0.0, 5.866, -3.74], [0.0, 0.008, -1.87], [0.0, 8.479, -1.87], [0.0, 5.233, -1.87], [0.0, 3.253, -1.87], [1.619, 2.62, -0.935], [-1.619, 5.866, -0.935], [-1.619, 2.62, -0.935], [1.619, 5.866, -0.935], [-1.619, 5.233, 0.935], [-1.619, 3.253, 0.935], [1.619, 5.233, 0.935], [1.619, 3.253, 0.935], [0.0, 7.846, 1.87], [0.0, 5.866, 1.87], [0.0, 2.62, 1.87], [0.0, 0.64, 1.87], [0.0, 5.233, 3.74], [0.0, 3.253, 3.74], [0.0, 0.008, 3.74], [0.0, 8.479, 3.74], [-1.622, 2.631, 4.678], [1.618, 5.87, 4.683], [1.625, 2.625, 4.664], [-1.623, 5.863, 4.682], [-1.646, 5.212, 6.511], [1.598, 5.216, 6.514], [1.658, 3.245, 6.527], [-1.598, 3.236, 6.562], [-0.03, 5.948, 7.472], [0.041, 2.576, 7.461], [-0.021, 0.595, 7.528], [0.02, 7.934, 7.66], [-0.08, 9.856, 9.098], [-0.119, 5.119, 9.151], [0.282, 3.319, 9.216], [-0.202, 0.464, 10.791], [-0.031, 2.442, 10.862], [-0.157, 7.742, 10.909], [-0.294, 5.786, 10.958], [1.412, 5.161, 11.77], [-1.667, 2.982, 11.756], [-1.931, 4.971, 11.824], [1.507, 3.168, 11.931], [0.338, 9.707, 13.576], [-1.561, 3.007, 13.752], [1.947, 3.27, 13.848], [0.188, 0.566, 14.958], [0.201, 5.759, 14.958], [1.791, 5.666, 17.636], [0.172, 8.279, 16.788], [0.169, 3.118, 16.569], [-1.434, 5.666, 17.645], [-1.419, 3.025, 19.452], [0.16, 0.39, 20.334], [0.169, 5.57, 20.534], [1.788, 3.026, 19.441]]}, "structure_relaxed_in_r2scan": {"lattice_angstrom": [[3.239, 5.226, 0.0], [-3.239, 5.226, 0.0], [-1.517, -2.27, 37.963]], "species": ["Mg", "Mg", "Mg", "Mg", "O", "O", "Mg", "O", "Mg", "Mg", "O", "Mg", "O", "O", "O", "Zn", "Zn", "Zn", "Zn", "Zn", "Zn", "O", "O", "O", "O", "Zn", "Zn", "Zn", "O", "Zn", "O", "Zn", "O", "Zn", "O", "Zn", "O", "Zn", "O", "Zn", "O", "Zn", "O", "Zn", "O", "Zn", "O", "Zn", "O", "Zn", "O", "Zn", "O", "Zn", "O", "Zn", "O", "Zn", "O", "Zn", "Zn", "O", "O", "O", "Zn", "O", "Zn", "Zn", "Zn", "O", "O", "Mg", "Mg", "O", "Mg", "O", "Mg", "O", "O", "Mg", "Mg", "Mg", "Mg", "Mg", "Mg", "Mg", "Mg", "Mg", "Mg", "Mg", "Mg"], "cartesian_positions_angstrom": [[1.765, 5.121, -15.82], [-1.539, 5.174, -15.831], [0.239, 2.357, -14.638], [-0.001, 7.777, -14.621], [-1.336, 6.344, -14.285], [-0.139, 3.148, -12.856], [-0.348, 5.174, -12.806], [-0.086, 8.383, -12.744], [2.981, 5.083, -12.634], [1.489, 2.493, -11.88], [1.316, 5.76, -11.84], [1.515, 7.754, -11.823], [-1.899, 5.728, -11.685], [1.544, 3.212, -10.04], [-1.657, 3.182, -9.977], [1.048, 5.167, -9.935], [-2.063, 5.178, -9.818], [-0.055, 7.584, -9.145], [-0.024, 2.316, -9.115], [-0.007, 5.286, -7.602], [-0.007, 10.518, -7.602], [-0.033, 8.517, -7.411], [-0.022, 3.295, -7.401], [1.627, 5.874, -6.58], [-1.604, 5.869, -6.563], [1.592, 7.87, -6.503], [-1.645, 7.862, -6.49], [1.62, 5.248, -4.695], [1.618, 3.27, -4.642], [-1.617, 5.241, -4.687], [-1.622, 3.262, -4.648], [0.0, 2.62, -3.74], [0.0, 0.64, -3.74], [0.0, 7.846, -3.74], [0.0, 5.866, -3.74], [0.0, 0.008, -1.87], [0.0, 8.479, -1.87], [0.0, 5.233, -1.87], [0.0, 3.253, -1.87], [1.619, 2.62, -0.935], [-1.619, 5.866, -0.935], [-1.619, 2.62, -0.935], [1.619, 5.866, -0.935], [-1.619, 5.233, 0.935], [-1.619, 3.253, 0.935], [1.619, 5.233, 0.935], [1.619, 3.253, 0.935], [0.0, 7.846, 1.87], [0.0, 5.866, 1.87], [0.0, 2.62, 1.87], [0.0, 0.64, 1.87], [0.0, 5.233, 3.74], [0.0, 3.253, 3.74], [0.0, 0.008, 3.74], [0.0, 8.479, 3.74], [-1.623, 2.629, 4.685], [1.617, 5.871, 4.677], [1.625, 2.624, 4.673], [-1.622, 5.865, 4.676], [-1.649, 5.222, 6.521], [1.599, 5.227, 6.526], [1.654, 3.256, 6.522], [-1.601, 3.248, 6.551], [-0.029, 5.96, 7.474], [0.034, 2.586, 7.474], [-0.024, 0.611, 7.524], [0.014, 7.951, 7.641], [-0.059, 9.884, 9.112], [-0.123, 5.139, 9.169], [0.275, 3.334, 9.213], [-0.158, 0.483, 10.8], [-0.01, 2.467, 10.87], [-0.131, 7.77, 10.937], [-0.255, 5.805, 10.982], [1.458, 5.186, 11.784], [-1.641, 3.001, 11.77], [-1.891, 4.992, 11.858], [1.52, 3.199, 11.933], [0.328, 9.707, 13.581], [-1.584, 2.987, 13.757], [1.952, 3.253, 13.851], [0.157, 0.593, 14.945], [0.18, 5.83, 14.964], [1.777, 5.666, 17.682], [0.144, 8.342, 16.826], [0.147, 3.137, 16.674], [-1.464, 5.682, 17.686], [-1.432, 3.033, 19.449], [0.128, 0.381, 20.31], [0.144, 5.586, 20.433], [1.775, 3.05, 19.429]]}}], "notes_on_the_results": {"notes": ["in cell 1 one or more of the contact's atoms have at least four O neighbours, as in their oxide, which the mixed layer's thickness can miss; the barrier is that of this reacted interface", "in cell 1 the two interfaces together hold much more O than the semiconductor's formula gives, as the search could add and remove atoms; a real contact with less O to draw on could have another barrier", "at electron barriers under 0.37 eV the Fermi level is inside r²SCAN's own conduction band, whose electrons may hold the barrier up", "in its cell the two crystals have mixed, so the interface isn't abrupt: the barrier there is that of the mixed layer found, and not of the contact's own crystal and face, and the interface energy includes the heat of that reaction, as far as this thin cell and short search let it go", "the search could add or remove atoms at the chemical potentials given, as if from a reservoir, and the interface energy includes what that gained; had the two crystals been their only source, with pure elements left over, the same cells would give −3.70 J/m², or less if those elements reacted in turn", "in cell 1 the thin contact has sheared, changed its structure or lost its order, as most atoms in its middle have left its crystal's sites, and the interface energy includes what that gained"]}, "run_times": ["structure search with the learned potential PET-MAD, 2 runs (80 to 91 atoms): 375 to 680 s each on 16 vCPUs (AMD EPYC).", "r²SCAN relaxation in our DFT code (91 atoms): 95 s on 16 vCPUs (Intel Xeon).", "r²SCAN single point in our DFT code (91 atoms): 359 s on 16 vCPUs (Intel Xeon)."]}